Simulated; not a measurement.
{"formula": "Zr2IrCu", "space_group": "P2_1/m", "property": "plasma frequency and Fermi velocity", "method": {"name": "r²SCAN", "program": "The DFT code and BoltzTraP2 26.3.1", "known_error": "In our tests on 28 metals, its plasma frequencies missed the measured ones by 13% in the median and were mostly too high, most of all in the magnets Fe and FeSn, at 1.7 and 2.6 times the measured."}, "notes": ["BoltzTraP2 interpolated the bands from 8016 irreducible k-points. The sums over the Fermi surface are at 300 K, without spin–orbit coupling. The plasma frequency is Drude's, unscreened. All electrons are taken to have one mean free path λ, which isn't calculated. Correlations that make electrons heavier are left out."], "values": {"plasma_frequency_eV": 2.88, "rms_fermi_velocity_1e5_m_per_s": 3.39, "resistivity_times_mean_free_path_1e-16_ohm_m2": 22.1, "lowest_plasma_frequency_eV": 2.8, "highest_plasma_frequency_eV": 2.98, "resistivity_times_mean_free_path_along_best_axis_1e-16_ohm_m2": 20.6, "resistivity_times_mean_free_path_along_worst_axis_1e-16_ohm_m2": 23.8}, "structure": {"cell": {"a": 5.286, "b": 4.23, "c": 6.677, "beta": 105.03}, "sites": [["Zr", "2e", 0.215, 0.25, 0.4352], ["Zr", "2e", 0.2247, 0.25, 0.9446], ["Ir", "2e", 0.675, 0.25, 0.7842], ["Cu", "2e", 0.6662, 0.25, 0.2923]], "relaxed_in": "r²SCAN", "starting_structure": "a calculated one from the Alexandria database"}, "ground_state": {"method": "r²SCAN", "program": "dft", "energy_above_hull_meV_per_atom": 0, "magnetic_order": "none"}, "notes_on_the_results": {"notes": ["The plasma frequency is 2.98 eV at 5° from [10−1], 2.87 at 9° from [101] and 2.80 along b, with a root mean square of 2.88. On their own k-mesh, these sums have 0.50 states per eV and atom at the Fermi level.", "The resistivity times λ is 20.6 × 10⁻¹⁶ Ω m² at 8° from [10−1], 22.1 at 6° from [101] and 23.8 along b, with a harmonic mean of 22.1."]}, "run_times": {"this_property": ["r²SCAN single point with band energies, 17 runs (8 atoms, 288 k-points): from 10 s (bands at 155 k-points) to 29 s (bands at 1,146 k-points) on 16 vCPUs (AMD EPYC), summing to 5.3 min.", "BoltzTraP2, band interpolation and Boltzmann transport, 4 runs (8 atoms, 6 bands): from 3 s (155 irreducible k-points) to 50 s (2,882 irreducible k-points) on 4 vCPUs (AMD EPYC), summing to 63 s.", "BoltzTraP2, band interpolation and Boltzmann transport (8 atoms, 6 bands, 8,016 irreducible k-points): 2.2 min on 32 vCPUs (AMD EPYC).", "Together these used 2.7 vCPU-hours."]}}